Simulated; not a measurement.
{"formula": "MgSeO3", "space_group": "Pnma", "property": "point defect", "of": {"defect": "F on O's site", "site": ["O", "8d", 0.1825, 0.0787, 0.3619]}, "method": {"name": "DD-RSH-CAM supercell at one k-point, with the atoms held where r²SCAN left them after a search in PBEsol, and corrected for its size", "program": "VASP 6.6.1, with our DFT code for the band gap and the permittivities, and pydefect 0.10.1 for the correction", "known_error": "Seventeen donors' levels were 0.19 eV from measured ones on average, but the six deeper than 0.1 eV were 0.4 off and the worst 1.7."}, "notes": ["Charges from +1 to −1 were calculated, in a supercell of 80 atoms whose images lie 10.0 Å apart. There, at one mean-value k-point, away from Γ, VASP relaxed twelve defect structures with PBEsol, and then, with r²SCAN, the best at each charge that the defect held. A relaxation stops, often at its first step in the second functional, once it is predicted to gain under 4 meV more in the first or 8 meV in the second, and that gain is counted. One that runs out of steps may have up to 50 meV left. The size correction (after Kumagai and Oba) uses a static permittivity of 7.2 to 10.6 by axis. Of two sites it is on the one that is lowest at a charge of +1, by 0.51 eV in PBEsol. Its other charges were started only there, and on another site its levels may differ.", "Only the nearest neighbours are listed, so longer bonds may be left out.", "In our tests on nine oxides of Zn, Cd or main-group metals, DD-RSH-CAM's gap was always wider than the measured one, by 0.7 eV on average. So this gap may be too wide, and levels may lie nearer one edge or both than is given.", "The remaining notes are on the crystal's structure and ground state.", "A real form can lie above another if it is made at high pressure or temperature. DFT can also misrank two forms, as r²SCAN puts rutile above anatase, and hcp Co above bcc.", "The gap in r²SCAN is typically 20 to 30% too narrow, by our tests."], "caution": "Some of these results are doubtful; see the notes after them.", "structure": {"cell": {"a": 5.933, "b": 7.663, "c": 5.004}, "sites": [["Mg", "4a", 0, 0, 0], ["Se", "4c", 0.0224, 0.25, 0.4819], ["O", "4c", 0.0691, 0.25, 0.8208], ["O", "8d", 0.1825, 0.0787, 0.3619]], "relaxed_in": "r²SCAN", "starting_structure": "a calculated one from the Materials Project"}, "values": {"host_band_gap_eV": 7.1, "stable_charges": [1, 0, -1], "transition_levels": [{"charges": "+1/0", "above_valence_band_eV": 3.15, "below_conduction_band_eV": 3.95}, {"charges": "0/-1", "above_valence_band_eV": 4.58, "below_conduction_band_eV": 2.52}]}, "ground_state": {"method": "r²SCAN", "program": "our DFT code", "energy_above_hull_meV_per_atom": 37, "magnetic_order": "none"}, "notes_on_the_results": {"notes": ["VASP then ran DD-RSH-CAM on three of the defect's structures and on the perfect cell, with the atoms held. Those are the states that were stable in r²SCAN or might become so, and the hybrid hasn't tested any other charge. The valence-band top is the perfect cell's highest level, moved by r²SCAN's step from its k-point to the true top, and the gap of 7.1 eV is DD-RSH-CAM's by our DFT code. DD-RSH-CAM's share of exact exchange falls from 100% at short range to 28% at long range, which is the inverse of the crystal's electronic permittivity, and is half way between at 0.3 Å.", "As the Fermi level rises through the gap, the defect's charge goes from +1 to 0, then −1. (+1/0) lies 3.15 eV above the valence-band top and 3.95 eV below the conduction-band bottom. (0/−1) lies 4.58 eV above the valence-band top and 2.52 eV below the conduction-band bottom.", "Counting from the valence-band top, the study from r²SCAN's energies, in HSE06's gap of 5.6 eV, has (+1/0) at 2.41 eV; (0/−1) at 3.65 eV. That puts (+1/0) 3.20 eV and (0/−1) 1.96 eV below HSE06's conduction-band bottom.", "At a charge of +1, it has 2 Mg at 2.04 to 2.06 Å and 1 Se at 2.47 Å, where O had 1 Se at 1.73 Å and 2 Mg at 2.09 to 2.19 Å. At a charge of 0, with one unpaired electron and 66% of the atoms' spin on one Se, it has 2 Mg at 1.96 to 2.03 Å, where O had 1 Se at 1.73 Å and 2 Mg at 2.09 to 2.19 Å (of which 1 Se is now 2.50 Å away), and lies 0.4 Å off the site. At a charge of −1, it has 2 Mg at 1.90 to 1.98 Å, where O had 1 Se at 1.73 Å and 2 Mg at 2.09 to 2.19 Å (of which 1 Se is now 2.72 Å away), and lies 0.6 Å off the site.", "At a charge of +1, DD-RSH-CAM leaves a force of 1.6 eV/Å, net of any in the perfect cell, on an atom, so that state might gain up to some tenths of an eV by relaxing.", "The remaining notes are on the crystal's structure and ground state.", "The crystal lies 37 meV per atom above another structure of this formula, one built by analogy with a form of NiSeO₃, in space group C2/c."]}, "run_times": {"this_property": ["Our DFT code, r²SCAN DFPT permittivity and Born charges with their ground state (20 atoms, 54 k-points, further k-points of its own for the field's response): 9 s on 16 vCPUs (AMD EPYC).", "Our DFT code, RPA@r²SCAN dielectric matrix at one q-point with its ground state (20 atoms, 2 k-points, 949 empty bands, 150 eV screening cutoff): 21 s on 16 vCPUs (AMD EPYC).", "Our DFT code, DD-RSH-CAM single point (20 atoms, 24 k-points): 40 s on 16 vCPUs (AMD EPYC).", "Our DFT code, DD-RSH-CAM's screened stand-in single point with band energies (20 atoms, 24 k-points, bands at 2 k-points): 55 s on 16 vCPUs (AMD EPYC).", "Our DFT code, r²SCAN single point (20 atoms, 54 k-points): 10 s on 4 vCPUs (AMD EPYC).", "Our DFT code, HSE06 single point with band energies (20 atoms, 24 k-points, bands at 2 k-points): 53 s on 16 vCPUs (AMD EPYC).", "Our DFT code, r²SCAN single point with band energies (20 atoms, 96 k-points, bands at 4 k-points): 14 s on 4 vCPUs (AMD EPYC).", "Our DFT code, r²SCAN DFPT Γ-point phonons, permittivity and Born charges with their ground state (20 atoms, 54 k-points, further k-points of its own for the field's response): 34 s on 16 vCPUs (AMD EPYC).", "pydefect, finite-size charge corrections, 13 runs: 2 to 3 s each on 4 vCPUs, summing to 27 s.", "Its runs, timed or not, include those on the perfect crystal, and the semilocal search for the defect's structures."]}}